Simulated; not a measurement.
{"formula": "LiTl2SrBr5", "space_group": "Cmc2_1", "property": "electric field gradients and quadrupole couplings", "method": {"name": "r²SCAN+rVV10", "program": "dft", "known_error": "In our tests on 74 crystals, 83 quadrupole couplings of various elements lay typically 10% from the measured ones, and within 25% four times in five, though small ones can be far off."}, "notes": ["The gradients are for atoms at rest. Vzz is the tensor's principal value of largest size. A coupling is the size of eQVzz/h, for the isotope's tabulated quadrupole moment Q (Stone, IAEA, INDC(NDS)-0833, 2021). A site's number counts its element's sites in the structure's order.", "Spin–orbit coupling is left out, which can move the gradients at and beside Tl. In our tests it moved some heavy elements' by next to nothing, and Bi's in Bi₂Se₃ by over half.", "We haven't compared a gradient at Tl1 and Tl2 with measurement, so the known error doesn't cover it.", "The remaining notes are on the crystal's structure and ground state.", "Without spin–orbit coupling, the gap in r²SCAN+rVV10 of a halide of Tl or Pb is typically about 10% too narrow.", "With spin–orbit coupling a gap in r²SCAN+rVV10 is usually too narrow, so it needn't be nearer the real one than the gap without."], "caution": "Some of these results are doubtful; see the notes after them.", "structure": {"cell": {"a": 4.495, "b": 18.766, "c": 13.443}, "sites": [["Li", "4a", 0, 0.0448, 0], ["Tl", "4a", 0, 0.3764, 0.0995], ["Tl", "4a", 0, 0.3974, 0.7453], ["Sr", "4a", 0, 0.2992, 0.4041], ["Br", "4a", 0, 0.0095, 0.6661], ["Br", "4a", 0, 0.1398, 0.4198], ["Br", "4a", 0, 0.1827, 0.0557], ["Br", "4a", 0, 0.2113, 0.7539], ["Br", "4a", 0, 0.4619, 0.4124]], "relaxed_in": "r²SCAN+rVV10", "starting_structure": "a calculated one from the Alexandria database"}, "values": {"sites": {"Li": {"Vzz_1e21_V_per_m2": 0.087, "asymmetry": 0.11, "isotope": "7Li", "quadrupole_coupling_size_MHz": 0.084, "highest_NQR_line_MHz": 0.042}, "Tl1": {"Vzz_1e21_V_per_m2": 7.02, "asymmetry": 0.65}, "Tl2": {"Vzz_1e21_V_per_m2": 6.73, "asymmetry": 0.27}, "Sr": {"Vzz_1e21_V_per_m2": 2.35, "asymmetry": 0.22, "isotope": "87Sr", "quadrupole_coupling_size_MHz": 17.3, "highest_NQR_line_MHz": 2.87}, "Br1": {"Vzz_1e21_V_per_m2": -5.18, "asymmetry": 0.2, "Vzz_axis": "towards a neighbouring Li", "isotope": "79Br", "quadrupole_coupling_size_MHz": 38.7, "highest_NQR_line_MHz": 19.5}, "Br2": {"Vzz_1e21_V_per_m2": -3.04, "asymmetry": 0.39, "Vzz_axis": "towards a neighbouring Sr", "isotope": "79Br", "quadrupole_coupling_size_MHz": 22.7, "highest_NQR_line_MHz": 11.6}, "Br3": {"Vzz_1e21_V_per_m2": -0.52, "asymmetry": 0.98, "isotope": "79Br", "quadrupole_coupling_size_MHz": 3.85, "highest_NQR_line_MHz": 2.21}, "Br4": {"Vzz_1e21_V_per_m2": -4.46, "asymmetry": 0.64, "Vzz_axis": "at 77° to its shortest bond (to Sr)", "isotope": "79Br", "quadrupole_coupling_size_MHz": 33.3, "highest_NQR_line_MHz": 17.7}, "Br5": {"Vzz_1e21_V_per_m2": -4.03, "asymmetry": 0.42, "Vzz_axis": "at 63° to its shortest bond (to Li)", "isotope": "79Br", "quadrupole_coupling_size_MHz": 30.1, "highest_NQR_line_MHz": 15.5}}}, "ground_state": {"method": "r²SCAN+rVV10", "program": "dft", "energy_above_hull_meV_per_atom": 25, "magnetic_order": "none"}, "notes_on_the_results": {"notes": ["By Löwdin's projections, Br1's p orbital along the axis of Vzz holds 1.90 electrons, and the two across it 1.78 each on average; Br4's p orbital along the axis of Vzz holds 1.83 electrons, and the two across it 1.79 each on average; Br5's p orbital along the axis of Vzz holds 1.88 electrons, and the two across it 1.85 each on average. These counts move charge from anions to cations, so they compare only between sites with like neighbours, and to about 0.03 electron. In our tests an imbalance of under 0.2 electron followed the gradient poorly.", "Where the asymmetry is near 1, Vzz's sign and axis say little."]}, "run_times": {"this_property": ["r²SCAN+rVV10 single point with electric field gradients (18 atoms, 80 k-points): 34 s on 16 vCPUs (Intel Xeon).", "r²SCAN+rVV10 single point (18 atoms, 80 k-points): 41 s on 16 vCPUs (Intel Xeon).", "Together these used 20 vCPU-minutes."]}}